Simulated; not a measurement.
{"what": "The passage of one Cl₂ molecule from the gas through graphene with a 16-atom hole (four rings, fused as in pyrene) whose 10 rim atoms are replaced by O.", "series": ["Gases through graphene with a 16-atom hole (four rings, fused as in pyrene) whose 10 rim atoms are replaced by O (the gas changes)", "Cl₂ through openings in graphene (the opening changes)"], "method": "Plane-wave PAW DFT in VASP 6.6.1, with Gaussian smearing of 0.05 eV, and a correction of the energy for the cell's dipole. Structures, and every value that names no other method, are from r²SCAN+rVV10 on a shifted 2×2 k-mesh, at its own lattice constant. Structures, paths and vibrations are on quicker settings (450 eV, coarser grids and softer datasets), and the values under energies are single points at 500 eV. At each minimum and top the next lower total moment was tried too. So was the next higher, if the free guest and the empty sheet have that much, if moments were opposed, or if the gap for turning a spin was under 1.2 eV. Where a low-lying state had two or more unpaired electrons on separate atoms, one start with those opposed was tried as well. The values of HSE06+D3(BJ), rev-vdW-DF2, RPBE+D3(0) are single points at those structures, from r²SCAN+rVV10's lowest spin state and any of another total within 0.4 eV, and not their own minima or saddles. D3 is added by the library dftd3, with no three-body term. Each value under energies includes the change that r²SCAN+rVV10 gave on a shifted 4×4 k-mesh. The periodic cell is neutral, with one guest, and the sheet free-standing, with no substrate or field. Spin is collinear, with no spin–orbit coupling. Energies are static, with no zero-point or thermal terms, except where they say so.", "search": "The learned potential PET-MAD-S 1.6 proposed the structures. It relaxed the gas from 36 random places and turns within the sheet, each at a fixed height and within 4.1 Å of the defect's middle, and from ten above it. From 3 of the lowest of those in which the gas and the sheet stayed whole, it pulled the gas out to both sides, which gave 3 whole ways through. r²SCAN+rVV10 followed the lowest 2 unlike ones from end to end, by our own optimiser: each image was relaxed across the path, with a spring to its proposed place, and the saddles of any highest humps were then converged with no spring. A saddle's order was tested only in the gas's own vibrations. Minima were relaxed in r²SCAN+rVV10 with every atom free and the cell fixed. No way was tried on which the gas comes out in pieces or changes atoms with the sheet, and reactions weren't searched for, so a lower route or minimum may exist.", "lab_check": "This kind missed four of its five marks against measurements, in r²SCAN+rVV10, one of them only for want of two rates. The barriers out of bilayer silica's cage for Ar, Kr and Xe are 1% under, 11% over and 22% over those that we infer from release temperatures on Ru (Zhong et al., Adv. Funct. Mater. 29, 1806583), so their rise from Ar to Xe is 57% too steep. Ten wells on graphene are 19% deeper in all than values scaled from graphite's, and neon's twice as deep. Three wells' heights are within 4%. Of twelve measured limits on rates through perfect sheets, ten are met, and for two we have no rate. We found no measured barrier for a known vacancy, boundary or hole, so those are unchecked.", "known_errors": "The search can miss a lower path or minimum. Eight random cases were searched again, harder and from another seed: seven gave the same within 2 meV, and one a top 16% higher. In cells 1.8 times as large, three cases on graphene and h-BN had tops and wells within 7%. The other functionals are at the main one's lattice constant, so part of their spread is strain. In graphene and h-BN, RPBE gains about 0.8 eV for each Å by which the sheet's bonds lengthen in all, which can be most of a low barrier, and rev-vdW-DF2 a third of that. On the chalcogenides that turns the relaxations' noise into up to 0.01 eV, or all of helium's well. ", "definitions": "Energies count from the free, relaxed gas and the empty sheet, unless they say otherwise. The path runs from above the sheet to below it. A height is that of the gas's centre of mass over the sheet's middle plane, as that lies about the opening. A well is a minimum in which the gas is whole, and none of its atoms lies within 1.2 times their covalent radii's sum of one of the sheet's. A minimum that fails that test counts as bonded, but for a noble gas's. The energy that is simply called the well's is that of the lowest before the path's first hump, or where the faces are alike, of any deeper one after its last, whose mirror image would come first. One within the opening is any between the first and last humps, and can lie outside the sheet. The contacts are the shortest, and the tightest for the atoms' covalent radii, and needn't be whole shells. An element's widening is the mean move, away from the gas and within the sheet's plane, of its atom that is nearest to the gas and any up to 0.3 Å further. A tilt is the angle of the molecule's axis from the upward normal.", "doubts": ["Some of these results are doubtful; see the notes after them."], "empty_sheet": {"cell": "C102O10", "lattice_constant_A": 2.456, "faces_are_alike": true, "widest_straight_channel_radius_to_the_nuclei_A": 3.94, "buckling_A": 0.0, "cell_moment_muB": 0, "about": "This is the lowest form that was found from starts near the plain cut. One whose atoms have hopped to other sites could be lower.", "largest_move_as_the_opening_relaxed_A": 0.09}, "free_gas": {"bonds_A": ["Cl–Cl 1.980"], "moment_muB": 0}, "outcome": "In r²SCAN+rVV10 the top lies under the free gas, so it's a barrier only to a molecule that has settled in a well.", "energies": {"well_over_the_free_gas_eV": {"r²SCAN+rVV10": -0.231, "HSE06+D3(BJ)": -0.203, "rev-vdW-DF2": -0.199, "RPBE+D3(0)": -0.161}}, "the_gas's_vibrations_per_cm": {"about": "Harmonic, with the sheet held still, and negative where imaginary. Those under about 100 are within the noise.", "free": [555], "at_the_top": [-61, -56, 45, 62, 294], "along_the_path": -70}, "well_before_the_top": {"height_A": 0.1, "from_the_axis_A": 0.01, "tilt_degrees": 89, "own_bonds_A": ["Cl–Cl 1.987"], "closest_contacts_A": ["Cl to O 2.95", "Cl to O 2.96"], "bader_charge_e": -0.01, "largest_move_of_a_sheet_atom_A": 0.01, "cell_moment_muB": 0}, "path": {"about": "In r²SCAN+rVV10 on the quicker settings and the coarser mesh, with the smearing's entropy. Here energies count from the first image, in which the gas is already near the sheet, at about -0.09 eV from the free gas. The images include the saddles that were climbed. The others are only roughly relaxed, on springs, and can lie a few per cent over those. Of two humps that mirror each other only one was climbed.", "images_height_A": [3.6, 2.91, 2.49, 2.16, 1.78, 1.32, 0.87, 0.51, -0.08, -0.74, -1.04, -1.4, -1.78, -2.12, -2.38, -2.7, -2.91, -3.15, -3.34, -3.3, -3.31, -3.3, -3.51], "images_eV": [0.0, -0.04, -0.05, -0.07, -0.1, -0.1, -0.1, -0.12, -0.13, -0.12, -0.1, -0.09, -0.09, -0.09, -0.08, -0.08, -0.08, -0.09, -0.1, -0.1, -0.08, -0.09, -0.09], "images_tilt_degrees": [39, 38, 41, 49, 61, 65, 69, 79, 86, 85, 90, 84, 70, 61, 57, 67, 73, 81, 87, 88, 88, 83, 81], "saddles": [{"height_A": -2.7, "eV": -0.08}], "other_paths_tops_eV": [-0.06]}, "structures": {"about": "Cartesian positions in Å, from r²SCAN+rVV10, of the guest and then of 30 of the sheet's atoms about its way.", "cell": [[19.648, 0.0, 0.0], [-9.824, 17.016, 0.0], [0.0, 0.0, 14.0]], "empty": ["C -3.02 4.57 0.00", "O -1.75 3.91 0.00", "C -3.05 6.00 0.00", "O 1.75 -3.91 0.00", "C -0.61 4.66 0.00", "O 0.53 3.90 0.00", "C -0.61 6.02 0.00", "O 4.25 -2.45 0.00", "O 4.26 0.44 0.00", "O 3.11 2.41 0.00", "C 4.34 1.80 0.00", "C 1.81 4.55 0.00", "C 3.03 3.84 0.00", "C -6.72 -0.36 0.00", "C -4.27 -4.59 0.00", "C -6.76 -1.76 0.00", "C -5.52 -2.48 0.00", "C -5.47 0.33 0.00", "O -4.26 -0.44 0.00", "C -6.70 2.45 0.00", "C -5.45 1.74 0.00", "C -3.03 -3.84 0.00", "C -1.81 -4.55 0.00", "C -4.34 -1.80 0.00", "O -3.11 -2.41 0.00", "O -4.25 2.45 0.00", "C -5.47 4.58 0.00", "C -4.23 3.85 0.00", "O -0.53 -3.90 0.00", "C 0.61 -4.66 0.00"], "well_before_the_top": ["Cl 0.84 0.54 0.11", "Cl -0.84 -0.52 0.09", "C -3.02 4.57 0.00", "O -1.75 3.91 0.00", "C -3.05 6.00 0.00", "O 1.75 -3.91 0.00", "C -0.61 4.66 0.00", "O 0.53 3.91 0.00", "C -0.61 6.02 0.00", "O 4.25 -2.45 0.00", "O 4.26 0.44 0.00", "O 3.11 2.41 0.00", "C 4.34 1.80 0.00", "C 1.81 4.55 0.00", "C 3.03 3.85 0.00", "C -6.73 -0.36 0.00", "C -4.27 -4.59 0.00", "C -6.76 -1.76 0.00", "C -5.52 -2.48 0.00", "C -5.47 0.33 0.00", "O -4.26 -0.44 0.00", "C -6.70 2.45 0.00", "C -5.45 1.74 0.00", "C -3.03 -3.85 0.00", "C -1.81 -4.55 0.00", "C -4.34 -1.80 0.00", "O -3.11 -2.41 0.00", "O -4.25 2.45 0.00", "C -5.47 4.58 0.00", "C -4.23 3.85 0.00", "O -0.53 -3.91 0.00", "C 0.61 -4.66 0.00"]}, "notes_on_the_results": {"doubts": ["1 of the proposed minima didn't relax in DFT, and could be lower."]}, "run_times": ["r²SCAN+rVV10 relaxations of the perfect sheet's unit in VASP, at eight lattice constants (2 atoms): 292 s on 8 vCPUs (AMD EPYC).", "starting structures, relaxed by the learned potential PET-MAD-S 1.6, 2 runs (112 atoms): 82 to 288 s each on 4 vCPUs (AMD EPYC).", "r²SCAN+rVV10 relaxation in VASP, with any trials of other spin states, 7 runs (112 to 114 atoms): 4,526 to 26,102 s each on 16 vCPUs (AMD EPYC).", "r²SCAN+rVV10 relaxation in VASP, with any trials of other spin states (2 atoms): 203 s on 8 vCPUs (Intel Xeon).", "a search for resting places and paths, by the learned potential PET-MAD-S 1.6 (114 atoms): 1,536 s on 8 vCPUs (Intel Xeon).", "r²SCAN+rVV10 relaxation of one image across its path, in VASP, 40 runs (114 atoms): 1,141 to 10,221 s each on 16 vCPUs (AMD EPYC, Intel Xeon).", "r²SCAN+rVV10 search for a saddle in VASP, with the guest's vibrations and any trials of other spin states there, 2 runs (114 atoms): 16,995 to 39,106 s each on 16 vCPUs (AMD EPYC).", "single points in VASP, with any trials of other spin states, by r²SCAN+rVV10, rev-vdW-DF2, RPBE+D3(0), 3 runs (112 to 114 atoms): 14,758 to 27,498 s each on 16 vCPUs (AMD EPYC, Intel Xeon).", "single points in VASP, with any trials of other spin states, by r²SCAN+rVV10, HSE06+D3(BJ), 3 runs (112 to 114 atoms): 8,677 to 14,080 s each on 32 vCPUs (AMD EPYC).", "single points in VASP, with any trials of other spin states, by r²SCAN+rVV10 (112 atoms): 5,852 s on 16 vCPUs (Intel Xeon).", "the guest's vibrations by finite differences, in r²SCAN+rVV10, in VASP (2 atoms): 453 s on 8 vCPUs (AMD EPYC).", "single points in VASP, with any trials of other spin states, by r²SCAN+rVV10, rev-vdW-DF2, RPBE+D3(0) (2 atoms): 218 s on 8 vCPUs (AMD EPYC).", "single points in VASP, with any trials of other spin states, by r²SCAN+rVV10, HSE06+D3(BJ) (2 atoms): 282 s on 8 vCPUs (AMD EPYC).", "single points in VASP, with any trials of other spin states, by r²SCAN+rVV10 (2 atoms): 56 s on 8 vCPUs (AMD EPYC)."]}